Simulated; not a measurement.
{"formula": "MnZrTaO6", "space_group": "P4_2nm", "property": "lattice thermal conductivity", "of": {"temperature_K": 300}, "method": {"name": "harmonic phonons by finite displacements in r²SCAN+U", "program": "Our DFT code for the forces and phonopy 4.13 for the interpolation, with our own scripts for the force constants and sums", "known_error": "In our tests of r²SCAN, 11 of 136 crystals with a measured structure had an imaginary mode, and in 7 crystals whose lowest mode was at 20i to 73i cm⁻¹, VASP's lay within 9 cm⁻¹ of it."}, "notes": ["Its magnetic state has less symmetry than its space group, as has any distortion that comes with it, which can split modes, and where it makes two kinds of one named point, the softer is listed.", "The values leave out spin–orbit coupling.", "The remaining notes are on the crystal's structure and ground state.", "In our tests on oxides, the gap in r²SCAN with a U missed measured ones by 0.5 eV on average, and was about as often too wide as too narrow.", "r²SCAN+U can choose the wrong magnetic order, or give one to a crystal that really has none."], "caution": "Some of these results are doubtful; see the notes after them.", "values": {"conductivity_W_per_m_K": null}, "structure": {"cell": {"a": 4.794, "c": 9.219}, "sites": [["Mn", "2a", 0, 0, 0], ["Zr", "2a", 0, 0, 0.3329], ["Ta", "2a", 0, 0, 0.6657], ["O", "4c", 0.1867, 0.1867, 0.8375], ["O", "4c", 0.19, 0.19, 0.5112], ["O", "4c", 0.1999, 0.1999, 0.1616]], "relaxed_in": "r²SCAN+U (U = 1.7 eV on Mn)", "starting_structure": "a calculated one from the Alexandria database"}, "ground_state": {"method": "r²SCAN+U", "program": "our DFT code", "energy_above_hull_meV_per_atom": 46, "magnetic_order": "antiferromagnetic"}, "notes_on_the_results": {"notes": ["No conductivity was calculated, since the Boltzmann equation needs every phonon to be real.", "There are imaginary modes at 4 of the 8 wavevectors that were calculated. The lowest calculated mode is 124i cm⁻¹ at M. It has 92% of its kinetic energy on O. O moves furthest. So the crystal would distort at 0 K, unless zero-point motion prevents it. Heat can make such a structure stable, which harmonic phonons can't show."]}, "run_times": {"this_property": ["Our DFT code, r²SCAN+U single point, 245 runs (spin-polarised): from 52 s (36 atoms, 64 k-points) to 4.6 min (72 atoms, 32 k-points) on 16 vCPUs, summing to 8.4 h.", "Our DFT code, PBEsol+U single point, 2 runs (36 atoms, 24 k-points, spin-polarised): 25 to 50 s each on 4 vCPUs (AMD EPYC).", "Our DFT code, PBEsol+U single point (36 atoms, 90 k-points, spin-polarised): 32 s on 16 vCPUs (AMD EPYC).", "Our DFT code, PBEsol+U search for the lowest filling of the orbitals (36 atoms, 12 k-points, spin-polarised, light settings): 28 s on 4 vCPUs (AMD EPYC).", "Our DFT code, PBEsol+U relaxation (36 atoms, 24 k-points, spin-polarised, 6 steps): 24 s on 16 vCPUs (AMD EPYC).", "Our DFT code, PBEsol+U single point with band energies, 3 runs (36 atoms, 90 k-points, spin-polarised): from 52 s (bands at 27 k-points) to 66 s (bands at 67 k-points) on 16 vCPUs (AMD EPYC), summing to 2.9 min.", "Our DFT code, PBEsol+U DFPT permittivity and Born charges with their ground state (36 atoms, 60 k-points, further k-points of its own for the field's response, spin-polarised): 1.8 min on 16 vCPUs (AMD EPYC).", "phonopy, phonon spectrum and thermal properties from given force constants (18 atoms): 6 s on 4 vCPUs (AMD EPYC).", "phonopy, phonon density of states from given force constants (18 atoms): 4 s on 4 vCPUs (AMD EPYC).", "Together these used 136 vCPU-hours."]}}